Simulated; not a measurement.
{"formula": "Y8Te3Se3S", "space_group": "R-3m", "property": "Bader charges", "method": {"name": "r²SCAN+rVV10, with Bader's analysis of the density", "program": "our DFT code", "known_error": "In our tests on over 100 crystals, our DFT code's and VASP's mean charges of an element differed by 0.01 e in the median, and by about 0.3 e at most, in perchlorates, where our DFT code's match a calculation with all the electrons."}, "notes": ["Sites are numbered by element in the order of the structure's list, and are given only where an element's atoms differ by 0.05 e or more.", "A Bader charge is not an oxidation state: in a salt it's usually smaller, and in an alloy it also counts how the atoms share the space.", "Our own script averages the atoms' charges, and gives any maximum of the density on a bond between two like atoms of a non-metal or metalloid to those atoms.", "Electrons between the atoms, as in an electride, count as an atom's unless the density has a maximum there.", "The values leave out spin–orbit coupling."], "structure": {"cell": {"a": 8.243, "c": 20.659}, "sites": [["Y", "6c", 0, 0, 0.2621], ["Y", "18h", 0.1606, 0.8394, 0.0714], ["Te", "9d", 0.5, 0, 0.5], ["Se", "9e", 0.5, 0, 0], ["S", "3a", 0, 0, 0]], "relaxed_in": "r²SCAN+rVV10", "starting_structure": "a calculated one from the Alexandria database"}, "values": {"mean_charges_e": {"Y": 1.54, "Te": -1.61, "Se": -1.86, "S": -1.92}, "charges_of_unlike_sites_e": {"Y1": 1.67, "Y2": 1.5}, "mean_basin_volumes_Å3": {"Y": 19.3, "Te": 41.2, "Se": 33.1, "S": 27.7}}, "ground_state": {"method": "r²SCAN+rVV10", "program": "our DFT code", "energy_above_hull_meV_per_atom": 86, "magnetic_order": "none"}, "run_times": {"this_property": ["Our DFT code, r²SCAN+rVV10 single point with Bader charges (15 atoms, 6×6×6 k-mesh): 28 s on 16 vCPUs (Intel Xeon)."]}}